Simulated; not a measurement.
{"formula": "BeCoSi2O6", "space_group": "Ibam", "property": "orbital make-up of the electronic states", "method": {"name": "r²SCAN+U (U = 2.3 eV on Co), with Löwdin's projections of the states", "program": "our DFT code", "known_error": "In our tests on eleven compounds of Cr to Ni, VASP's U, which acts on other orbitals than our DFT code's, gave the d states 1 to 9 points more of the valence edge, in one made the lowest empty state another band's, and moved the d states' centre up by up to 0.4 eV and the anion's p down by up to 0.6 in the five where those were compared, while another choice of orbitals often changes a share by 10 to 60% of itself."}, "notes": ["Our DFT code projects the states on free atoms' orbitals, made orthogonal by Löwdin's method, and our own script averages over energy, so counts and shares are approximate.", "A shell's centre is the mean energy of the middle 80% of its filled states, over all its element's atoms, and its marks are the means around their 10% and 90% points. Its count includes its share of the bonds, so a formally empty shell has one too.", "What a shell has below the lowest energy that is counted, as in the 2s bands of N, O and F, is left out, so its count can be short.", "Energies are from the valence-band top, and states are counted down to −12 eV. A shell may have gaps between its marks, so its centre is a mean and needn't be a level. Weight in a distant band can pull a mark far out, and the centre too.", "The U lowers the filled states of the shell that it acts on and raises the empty ones, so these figures depend on its size.", "The shares of the highest filled and the lowest empty state are means over any states that are degenerate with them. Those within 0.3 eV can differ, since a flatter band nearby can outweigh that state.", "The rest of the states lies in shells that aren't named, such as most elements' outer s, or in no orbital, as between the atoms. Most metals' empty p shells aren't projected on, so their neighbours' counts and shares take in part of that weight.", "The remaining notes are on the crystal's structure and ground state.", "In our tests on oxides, the gap in r²SCAN with a U missed measured ones by 0.5 eV on average, and was about as often too wide as too narrow.", "r²SCAN+U can choose the wrong magnetic order, or give one to a crystal that really has none."], "caution": "The crystal's structure or ground state is in some doubt; see the notes after the results.", "values": {"filled_shells": {"Co 3d": {"electrons_per_atom": 7.2, "centre_eV": -2.39, "lower_mark_eV": -5.2, "upper_mark_eV": -0.3}, "Si 3p": {"electrons_per_atom": 0.9, "centre_eV": -5.29, "lower_mark_eV": -7.5, "upper_mark_eV": -2.7}, "O 2p": {"electrons_per_atom": 5.2, "centre_eV": -3.56, "lower_mark_eV": -7.1, "upper_mark_eV": -1.2}}, "shares_within_0.3_eV_of_the_valence_band_top_percent": {"Co 3d": 65, "O 2p": 33, "the rest": 2}, "shares_within_0.3_eV_of_the_conduction_band_bottom_percent": {"Co 3d": 93, "O 2p": 4, "the rest": 3}, "shares_of_the_highest_filled_state_percent": {"O 2p": 52, "Co 3d": 47, "the rest": 1}, "shares_of_the_lowest_empty_state_percent": {"Co 3d": 92, "O 2p": 4, "Si 3p": 1, "the rest": 4}}, "structure": {"cell": {"a": 5.194, "b": 10.642, "c": 8.894}, "sites": [["Be", "4a", 0, 0, 0.25], ["Co", "4b", 0.5, 0, 0.25], ["Si", "8j", 0.2281, 0.1652, 0], ["O", "8j", 0.0175, 0.2769, 0], ["O", "16k", 0.2039, 0.0809, 0.1504]], "relaxed_in": "r²SCAN+U (U = 2.3 eV on Co)", "starting_structure": "a calculated one from the Alexandria database"}, "ground_state": {"method": "r²SCAN+U", "program": "our DFT code", "energy_above_hull_meV_per_atom": 16, "magnetic_order": "antiferromagnetic"}, "notes_on_the_results": {"notes": ["The remaining notes are on the crystal's structure and ground state.", "The electrons with a U may settle in several states, and this is the lowest that a search found in this cell."]}, "run_times": {"this_property": ["Our DFT code, r²SCAN+U single point with density of states (20 atoms, 6×6×6 k-mesh, 13×13×13 k-mesh for the density of states, spin-polarised): 5.5 min on 16 vCPUs (Intel Xeon)."]}}